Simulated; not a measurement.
{"material": "amorphous B₀.₉Ti₀.₁O₁.₅₅ on GaN", "family": "amorphous insulators on GaN and silicon carbide", "design": {"channel": "GaN", "host": "B", "guest": "Ti", "share": 0.1, "nitrogen": 0}, "what": "one periodic stack of amorphous B₀.₉Ti₀.₁O₁.₅₅ and GaN(0001), with two interfaces", "formula": "Ga120Ti5B46H18N120O88", "method": "Quenched from the melt with the learned potential PET-MAD, and partly relaxed in r²SCAN with the channel's inner planes held. The barriers use this stack's line-up, HSE06 edges for the channel, and dielectric-dependent PBE0 edges for the vibrating glass. The channel is two mirrored halves, whose backs are capped with hydrogen and face each other across a gap.", "check_against_measurements": {"summary": "Barriers for holes were compared with 18 photoemission values from three groups, mostly of simple oxides on GaN. A change of insulator within one group's values was 0.63 eV off, against 1.03 eV for predicting no change, but among the metal oxides alone it was hardly better than predicting no change. Barriers for electrons failed the same check (1.6 eV off, no better than no change), and oxynitrides, the interface's own dipole and the other properties are unchecked.", "properties": {"barrier for holes": {"bar": "missed, with an error in a change of 0.63 eV, where 0.5 was allowed and predicting no change gives 1.03", "least_change_taken_as_resolved": "0.65 eV"}}, "failed": {"barrier for electrons": "an error in a change of 1.63 eV, against a bar of 0.50 and 1.60 for predicting no change"}}, "caveats": ["The hybrid's gaps of these glasses can miss those of real films by about 2 eV either way. Silica's is 9.9 eV against a measured 8.9 (Afanas'ev and Stesmans, 2000), and MgO's barriers on GaN are 2.3 eV for holes and 0.1 for electrons, against a measured 1.2 and 2.8 (Supardan and colleagues, 2019)."], "caution": "Some of these results are doubtful; see the notes after them.", "quench_ps": 13.8, "barriers_ev": {"electrons": 2.901, "holes": 2.619}, "r2scan_gap_at_one_k_point_ev": 1.984, "largest_force_left_ev_angstrom": 0.211, "structure_from_learned_potential": {"lattice_angstrom": [[9.567, 5.524, 0.0], [-9.567, 5.524, 0.0], [0.0, 0.0, 46.954]], "sites_fractional": [["Ga", 0.0009, 0.4962, 0.5973], ["Ga", 0.1634, 0.8292, 0.5968], ["Ga", 0.998, 0.9938, 0.5947], ["Ga", 0.1663, 0.3288, 0.5947], ["Ga", 0.3328, 0.6657, 0.5982], ["Ga", 0.3321, 0.1598, 0.596], ["Ga", 0.5035, 0.4962, 0.5977], ["Ga", 0.6656, 0.8284, 0.5987], ["Ga", 0.4928, 0.9975, 0.5971], ["Ga", 0.6707, 0.3312, 0.597], ["Ga", 0.8327, 0.6697, 0.5974], ["Ga", 0.8292, 0.16, 0.5975], ["N", 0.1665, 0.6631, 0.5838], ["N", 0.3275, 0.9946, 0.582], ["N", 0.1676, 0.1624, 0.5825], ["N", 0.3362, 0.4978, 0.585], ["N", 0.5011, 0.8338, 0.5848], ["N", 0.5016, 0.3304, 0.5844], ["N", 0.6613, 0.661, 0.5834], ["N", 0.8296, 0.9954, 0.5833], ["N", 0.6646, 0.1617, 0.5839], ["N", 0.8357, 0.5016, 0.5845], ["N", 0.9983, 0.8294, 0.5823], ["N", 0.9972, 0.3265, 0.5836], ["Ga", 0.1669, 0.6665, 0.5424], ["Ga", 0.3323, 0.999, 0.5415], ["Ga", 0.1669, 0.1656, 0.5414], ["Ga", 0.3346, 0.5007, 0.5425], ["Ga", 0.5008, 0.8338, 0.543], ["Ga", 0.5005, 0.3333, 0.5423], ["Ga", 0.6661, 0.6663, 0.5422], ["Ga", 0.8321, 0.9993, 0.5422], ["Ga", 0.6663, 0.1655, 0.5423], ["Ga", 0.8341, 0.5009, 0.5426], ["Ga", 0.9999, 0.8325, 0.5416], ["Ga", 0.9989, 0.3322, 0.5421], ["N", 0.0, 0.5, 0.5286], ["N", 0.1667, 0.8333, 0.5286], ["N", 0.0, 0.0, 0.5286], ["N", 0.1667, 0.3333, 0.5286], ["N", 0.3333, 0.6667, 0.5286], ["N", 0.3333, 0.1667, 0.5286], ["N", 0.5, 0.5, 0.5286], ["N", 0.6667, 0.8333, 0.5286], ["N", 0.5, 0.0, 0.5286], ["N", 0.6667, 0.3333, 0.5286], ["N", 0.8333, 0.6667, 0.5286], ["N", 0.8333, 0.1667, 0.5286], ["Ga", 0.0, 0.5, 0.4869], ["Ga", 0.1667, 0.8333, 0.4869], ["Ga", 0.0, 0.0, 0.4869], ["Ga", 0.1667, 0.3333, 0.4869], ["Ga", 0.3333, 0.6667, 0.4869], ["Ga", 0.3333, 0.1667, 0.4869], ["Ga", 0.5, 0.5, 0.4869], ["Ga", 0.6667, 0.8333, 0.4869], ["Ga", 0.5, 0.0, 0.4869], ["Ga", 0.6667, 0.3333, 0.4869], ["Ga", 0.8333, 0.6667, 0.4869], ["Ga", 0.8333, 0.1667, 0.4869], ["N", 0.1667, 0.6667, 0.4733], ["N", 0.3333, 1.0, 0.4733], ["N", 0.1667, 0.1667, 0.4733], ["N", 0.3333, 0.5, 0.4733], ["N", 0.5, 0.8333, 0.4733], ["N", 0.5, 0.3333, 0.4733], ["N", 0.6667, 0.6667, 0.4733], ["N", 0.8333, 1.0, 0.4733], ["N", 0.6667, 0.1667, 0.4733], ["N", 0.8333, 0.5, 0.4733], ["N", 0.0, 0.8333, 0.4733], ["N", 1.0, 0.3333, 0.4733], ["Ga", 0.1667, 0.6667, 0.4316], ["Ga", 0.3333, 1.0, 0.4316], ["Ga", 0.1667, 0.1667, 0.4316], ["Ga", 0.3333, 0.5, 0.4316], ["Ga", 0.5, 0.8333, 0.4316], ["Ga", 0.5, 0.3333, 0.4316], ["Ga", 0.6667, 0.6667, 0.4316], ["Ga", 0.8333, 1.0, 0.4316], ["Ga", 0.6667, 0.1667, 0.4316], ["Ga", 0.8333, 0.5, 0.4316], ["Ga", 0.0, 0.8333, 0.4316], ["Ga", 1.0, 0.3333, 0.4316], ["N", 0.0, 0.5, 0.418], ["N", 0.1667, 0.8333, 0.418], ["N", 0.0, 0.0, 0.418], ["N", 0.1667, 0.3333, 0.418], ["N", 0.3333, 0.6667, 0.418], ["N", 0.3333, 0.1667, 0.418], ["N", 0.5, 0.5, 0.418], ["N", 0.6667, 0.8333, 0.418], ["N", 0.5, 0.0, 0.418], ["N", 0.6667, 0.3333, 0.418], ["N", 0.8333, 0.6667, 0.418], ["N", 0.8333, 0.1667, 0.418], ["Ga", 0.0, 0.5, 0.3763], ["Ga", 0.1667, 0.8333, 0.3763], ["Ga", 0.0, 0.0, 0.3763], ["Ga", 0.1667, 0.3333, 0.3763], ["Ga", 0.3333, 0.6667, 0.3763], ["Ga", 0.3333, 0.1667, 0.3763], ["Ga", 0.5, 0.5, 0.3763], ["Ga", 0.6667, 0.8333, 0.3763], ["Ga", 0.5, 0.0, 0.3763], ["Ga", 0.6667, 0.3333, 0.3763], ["Ga", 0.8333, 0.6667, 0.3763], ["Ga", 0.8333, 0.1667, 0.3763], ["N", 0.1667, 0.6667, 0.3627], ["N", 0.3333, 1.0, 0.3627], ["N", 0.1667, 0.1667, 0.3627], ["N", 0.3333, 0.5, 0.3627], ["N", 0.5, 0.8333, 0.3627], ["N", 0.5, 0.3333, 0.3627], ["N", 0.6667, 0.6667, 0.3627], ["N", 0.8333, 1.0, 0.3627], ["N", 0.6667, 0.1667, 0.3627], ["N", 0.8333, 0.5, 0.3627], ["N", 0.0, 0.8333, 0.3627], ["N", 1.0, 0.3333, 0.3627], ["H", 0.3333, 1.0, 0.3409], ["H", 0.1667, 0.1667, 0.3409], ["H", 0.3333, 0.5, 0.3409], ["H", 0.5, 0.8333, 0.3409], ["H", 0.6667, 0.6667, 0.3409], ["H", 0.6667, 0.1667, 0.3409], ["H", 0.8333, 0.5, 0.3409], ["H", 0.0, 0.8333, 0.3409], ["H", 1.0, 0.3333, 0.3409], ["Ga", 0.9972, 0.5035, 0.9988], ["Ga", 0.1665, 0.829, 0.9983], ["Ga", 0.9943, 0.9947, 0.9998], ["Ga", 0.169, 0.3319, 0.9997], ["Ga", 0.3317, 0.6645, 0.0018], ["Ga", 0.3312, 0.1585, 0.0001], ["Ga", 0.493, 0.4913, 0.0014], ["Ga", 0.6644, 0.8358, 0.0014], ["Ga", 0.4979, 0.9977, 0.0011], ["Ga", 0.659, 0.3348, 0.0001], ["Ga", 0.8352, 0.6604, 0.0027], ["Ga", 0.8344, 0.1657, 0.998], ["N", 0.1659, 0.6651, 0.0139], ["N", 0.3315, 0.9946, 0.0154], ["N", 0.1632, 0.1607, 0.0126], ["N", 0.3329, 0.4984, 0.0145], ["N", 0.4984, 0.8325, 0.015], ["N", 0.4923, 0.3276, 0.015], ["N", 0.6653, 0.663, 0.0113], ["N", 0.8314, 0.0007, 0.0145], ["N", 0.6667, 0.1688, 0.0114], ["N", 0.8286, 0.4939, 0.015], ["N", 0.9993, 0.8289, 0.013], ["N", 0.0015, 0.3354, 0.0117], ["Ga", 0.1664, 0.6671, 0.0551], ["Ga", 0.333, 0.9992, 0.0557], ["Ga", 0.1667, 0.1658, 0.0547], ["Ga", 0.333, 0.4997, 0.0558], ["Ga", 0.4995, 0.8336, 0.0559], ["Ga", 0.4988, 0.3318, 0.0558], ["Ga", 0.6663, 0.6663, 0.0551], ["Ga", 0.8336, 0.001, 0.0554], ["Ga", 0.667, 0.167, 0.0544], ["Ga", 0.8332, 0.4987, 0.056], ["Ga", 0.0014, 0.8336, 0.0551], ["Ga", 0.0002, 0.3339, 0.0542], ["N", 0.0, 0.5, 0.0689], ["N", 0.1667, 0.8333, 0.0689], ["N", 0.0, 0.0, 0.0689], ["N", 0.1667, 0.3333, 0.0689], ["N", 0.3333, 0.6667, 0.0689], ["N", 0.3333, 0.1667, 0.0689], ["N", 0.5, 0.5, 0.0689], ["N", 0.6667, 0.8333, 0.0689], ["N", 0.5, 0.0, 0.0689], ["N", 0.6667, 0.3333, 0.0689], ["N", 0.8333, 0.6667, 0.0689], ["N", 0.8333, 0.1667, 0.0689], ["Ga", 0.0, 0.5, 0.1106], ["Ga", 0.1667, 0.8333, 0.1106], ["Ga", 0.0, 0.0, 0.1106], ["Ga", 0.1667, 0.3333, 0.1106], ["Ga", 0.3333, 0.6667, 0.1106], ["Ga", 0.3333, 0.1667, 0.1106], ["Ga", 0.5, 0.5, 0.1106], ["Ga", 0.6667, 0.8333, 0.1106], ["Ga", 0.5, 0.0, 0.1106], ["Ga", 0.6667, 0.3333, 0.1106], ["Ga", 0.8333, 0.6667, 0.1106], ["Ga", 0.8333, 0.1667, 0.1106], ["N", 0.1667, 0.6667, 0.1243], ["N", 0.3333, 1.0, 0.1243], ["N", 0.1667, 0.1667, 0.1243], ["N", 0.3333, 0.5, 0.1243], ["N", 0.5, 0.8333, 0.1243], ["N", 0.5, 0.3333, 0.1243], ["N", 0.6667, 0.6667, 0.1243], ["N", 0.8333, 1.0, 0.1243], ["N", 0.6667, 0.1667, 0.1243], ["N", 0.8333, 0.5, 0.1243], ["N", 0.0, 0.8333, 0.1243], ["N", 1.0, 0.3333, 0.1243], ["Ga", 0.1667, 0.6667, 0.1659], ["Ga", 0.3333, 1.0, 0.1659], ["Ga", 0.1667, 0.1667, 0.1659], ["Ga", 0.3333, 0.5, 0.1659], ["Ga", 0.5, 0.8333, 0.1659], ["Ga", 0.5, 0.3333, 0.1659], ["Ga", 0.6667, 0.6667, 0.1659], ["Ga", 0.8333, 1.0, 0.1659], ["Ga", 0.6667, 0.1667, 0.1659], ["Ga", 0.8333, 0.5, 0.1659], ["Ga", 0.0, 0.8333, 0.1659], ["Ga", 1.0, 0.3333, 0.1659], ["N", 0.0, 0.5, 0.1796], ["N", 0.1667, 0.8333, 0.1796], ["N", 0.0, 0.0, 0.1796], ["N", 0.1667, 0.3333, 0.1796], ["N", 0.3333, 0.6667, 0.1796], ["N", 0.3333, 0.1667, 0.1796], ["N", 0.5, 0.5, 0.1796], ["N", 0.6667, 0.8333, 0.1796], ["N", 0.5, 0.0, 0.1796], ["N", 0.6667, 0.3333, 0.1796], ["N", 0.8333, 0.6667, 0.1796], ["N", 0.8333, 0.1667, 0.1796], ["Ga", 0.0, 0.5, 0.2213], ["Ga", 0.1667, 0.8333, 0.2213], ["Ga", 0.0, 0.0, 0.2213], ["Ga", 0.1667, 0.3333, 0.2213], ["Ga", 0.3333, 0.6667, 0.2213], ["Ga", 0.3333, 0.1667, 0.2213], ["Ga", 0.5, 0.5, 0.2213], ["Ga", 0.6667, 0.8333, 0.2213], ["Ga", 0.5, 0.0, 0.2213], ["Ga", 0.6667, 0.3333, 0.2213], ["Ga", 0.8333, 0.6667, 0.2213], ["Ga", 0.8333, 0.1667, 0.2213], ["N", 0.1667, 0.6667, 0.2349], ["N", 0.3333, 1.0, 0.2349], ["N", 0.1667, 0.1667, 0.2349], ["N", 0.3333, 0.5, 0.2349], ["N", 0.5, 0.8333, 0.2349], ["N", 0.5, 0.3333, 0.2349], ["N", 0.6667, 0.6667, 0.2349], ["N", 0.8333, 1.0, 0.2349], ["N", 0.6667, 0.1667, 0.2349], ["N", 0.8333, 0.5, 0.2349], ["N", 0.0, 0.8333, 0.2349], ["N", 1.0, 0.3333, 0.2349], ["H", 0.3333, 1.0, 0.2566], ["H", 0.1667, 0.1667, 0.2566], ["H", 0.3333, 0.5, 0.2566], ["H", 0.5, 0.8333, 0.2566], ["H", 0.6667, 0.6667, 0.2566], ["H", 0.6667, 0.1667, 0.2566], ["H", 0.8333, 0.5, 0.2566], ["H", 0.0, 0.8333, 0.2566], ["H", 1.0, 0.3333, 0.2566], ["B", 0.2668, 0.6053, 0.8249], ["B", 0.4058, 0.0826, 0.6482], ["O", 0.7541, 0.2997, 0.8062], ["Ti", 0.0177, 0.1401, 0.6549], ["O", 0.1587, 0.0905, 0.768], ["O", 0.3576, 0.6724, 0.636], ["B", 0.5458, 0.9132, 0.7502], ["B", 0.698, 0.7675, 0.7022], ["O", 0.0753, 0.0692, 0.8153], ["O", 0.3241, 0.3841, 0.8676], ["O", 0.9502, 0.1895, 0.8204], ["O", 0.6224, 0.2211, 0.7647], ["O", 0.0629, 0.3686, 0.6752], ["Ti", 0.6755, 0.5882, 0.7557], ["B", 0.2474, 0.0904, 0.875], ["O", 0.1517, 0.952, 0.8778], ["B", 0.1643, 0.0901, 0.7044], ["B", 0.1313, 0.8325, 0.8649], ["O", 0.3764, 0.136, 0.9631], ["O", 0.6543, 0.9909, 0.829], ["O", 0.9934, 0.5187, 0.7317], ["B", 0.3258, 0.3884, 0.9464], ["B", 0.1257, 0.5451, 0.7352], ["O", 0.4443, 0.7968, 0.6788], ["O", 0.4597, 0.9734, 0.9603], ["O", 0.6996, 0.7061, 0.7275], ["O", 0.8714, 0.003, 0.7874], ["O", 0.9361, 0.3843, 0.951], ["O", 0.9419, 0.9545, 0.9628], ["O", 0.8405, 0.9902, 0.9085], ["O", 0.7483, 0.7367, 0.6786], ["O", 0.8416, 0.1454, 0.9593], ["O", 0.4447, 0.0034, 0.6341], ["O", 0.1695, 0.1448, 0.6771], ["B", 0.7376, 0.6087, 0.9178], ["O", 0.7713, 0.7038, 0.9392], ["B", 0.5801, 0.8882, 0.682], ["O", 0.8681, 0.3983, 0.6723], ["O", 0.3534, 0.1427, 0.8556], ["O", 0.9889, 0.6011, 0.9665], ["B", 0.7834, 0.0785, 0.6627], ["O", 0.4997, 0.4387, 0.7532], ["B", 0.582, 0.4377, 0.9481], ["O", 0.558, 0.0243, 0.7342], ["B", 0.039, 0.8143, 0.7062], ["O", 0.331, 0.3985, 0.9177], ["O", 0.091, 0.9554, 0.7111], ["Ti", 0.7966, 0.8833, 0.94], ["B", 0.6262, 0.423, 0.8368], ["O", 0.1986, 0.8392, 0.8395], ["O", 0.6901, 0.6535, 0.7921], ["O", 0.5441, 0.2233, 0.7191], ["O", 0.0342, 0.4797, 0.6345], ["O", 0.3467, 0.665, 0.9629], ["B", 0.8951, 0.12, 0.8971], ["O", 0.7283, 0.4021, 0.8474], ["O", 0.3152, 0.5169, 0.8301], ["B", 0.341, 0.7357, 0.6589], ["B", 0.3451, 0.6623, 0.7577], ["B", 0.5711, 0.4258, 0.6636], ["O", 0.4107, 0.5872, 0.7624], ["O", 0.5025, 0.4544, 0.642], ["B", 0.4809, 0.205, 0.6942], ["O", 0.4743, 0.323, 0.6825], ["O", 0.3114, 0.1334, 0.8055], ["B", 0.8985, 0.2527, 0.9404], ["B", 0.7508, 0.7501, 0.6491], ["O", 0.9866, 0.7325, 0.7297], ["B", 0.3868, 0.4532, 0.759], ["B", 0.9642, 0.0869, 0.8078], ["B", 0.2176, 0.7364, 0.8295], ["O", 0.3919, 0.6284, 0.8742], ["O", 0.2101, 0.341, 0.9617], ["O", 0.2586, 0.3363, 0.762], ["B", 0.9875, 0.4186, 0.6597], ["O", 0.038, 0.7633, 0.6802], ["B", 0.1806, 0.0954, 0.797], ["O", 0.9193, 0.2364, 0.9124], ["B", 0.7243, 0.2246, 0.782], ["B", 0.6368, 0.8719, 0.8287], ["B", 0.1827, 0.4405, 0.6911], ["B", 0.9064, 0.1999, 0.8469], ["B", 0.9475, 0.6366, 0.8965], ["O", 0.6397, 0.5529, 0.8388], ["O", 0.2166, 0.7228, 0.6676], ["O", 0.1831, 0.2959, 0.6337], ["O", 0.5512, 0.742, 0.9143], ["B", 0.6531, 0.6494, 0.8195], ["O", 0.3376, 0.7461, 0.8164], ["O", 0.6837, 0.8137, 0.637], ["O", 0.663, 0.4101, 0.9647], ["O", 0.6508, 0.9161, 0.766], ["O", 0.6186, 0.48, 0.9205], ["B", 0.1318, 0.7736, 0.6598], ["O", 0.4198, 0.0881, 0.6781], ["O", 0.6433, 0.8582, 0.9628], ["B", 0.7612, 0.3975, 0.6577], ["O", 0.826, 0.6404, 0.8951], ["O", 0.9635, 0.5529, 0.9158], ["B", 0.5758, 0.1526, 0.7395], ["O", 0.3539, 0.1635, 0.636], ["O", 0.2413, 0.1947, 0.7232], ["O", 0.6485, 0.8581, 0.7028], ["O", 0.801, 0.5303, 0.7497], ["O", 0.626, 0.7507, 0.8306], ["O", 0.8461, 0.2793, 0.8518], ["O", 0.2009, 0.6034, 0.7593], ["O", 0.4166, 0.7983, 0.7499], ["B", 0.9275, 0.5937, 0.7367], ["O", 0.1387, 0.591, 0.8331], ["Ti", 0.4629, 0.8077, 0.942], ["B", 0.2224, 0.2058, 0.7517], ["O", 0.3693, 0.7801, 0.9075], ["O", 0.7051, 0.4723, 0.6695], ["B", 0.4396, 0.7143, 0.8972], ["O", 0.9286, 0.1324, 0.8688], ["O", 0.8782, 0.075, 0.6812], ["O", 0.9913, 0.0038, 0.6335], ["O", 0.1952, 0.513, 0.7149], ["O", 0.1353, 0.8318, 0.6345], ["O", 0.2973, 0.4313, 0.6831], ["B", 0.3003, 0.3205, 0.8936], ["B", 0.9624, 0.5172, 0.9432], ["B", 0.3478, 0.5109, 0.8584], ["O", 0.8523, 0.1549, 0.6377], ["O", 0.5095, 0.3196, 0.824], ["Ti", 0.3164, 0.3165, 0.6591], ["O", 0.8143, 0.6905, 0.6348], ["O", 0.6456, 0.013, 0.6671], ["O", 0.7002, 0.3166, 0.6347], ["B", 0.7718, 0.0287, 0.7758], ["O", 0.4616, 0.4385, 0.9604], ["O", 0.0491, 0.706, 0.8768], ["B", 0.7772, 0.3228, 0.8346], ["B", 0.3433, 1.0, 0.9597], ["B", 0.39, 0.1981, 0.8291], ["O", 0.2428, 0.1789, 0.895], ["O", 0.2132, 0.888, 0.9613], ["O", 0.798, 0.162, 0.7732]]}, "structure_after_r2scan": {"lattice_angstrom": [[9.567, 5.524, 0.0], [-9.567, 5.524, 0.0], [0.0, 0.0, 46.954]], "sites_fractional": [["Ga", 0.0027, 0.4992, 0.5977], ["Ga", 0.1647, 0.832, 0.5963], ["Ga", 0.0001, 0.9963, 0.5951], ["Ga", 0.1643, 0.3313, 0.5956], ["Ga", 0.333, 0.6709, 0.5993], ["Ga", 0.3334, 0.1629, 0.5969], ["Ga", 0.5039, 0.4989, 0.5979], ["Ga", 0.6668, 0.8305, 0.5986], ["Ga", 0.4946, 0.0024, 0.5976], ["Ga", 0.6738, 0.3358, 0.5977], ["Ga", 0.834, 0.6719, 0.597], ["Ga", 0.8316, 0.1626, 0.5979], ["N", 0.1677, 0.666, 0.5837], ["N", 0.3294, 0.9986, 0.5822], ["N", 0.1689, 0.1662, 0.5832], ["N", 0.3355, 0.5012, 0.5861], ["N", 0.5024, 0.8373, 0.5852], ["N", 0.5033, 0.3329, 0.5847], ["N", 0.6624, 0.6632, 0.5833], ["N", 0.8319, 0.9978, 0.5836], ["N", 0.6675, 0.1661, 0.5845], ["N", 0.8382, 0.5049, 0.5844], ["N", 0.9993, 0.8324, 0.5821], ["N", 0.9972, 0.3288, 0.5835], ["Ga", 0.167, 0.6668, 0.5424], ["Ga", 0.3327, 0.9997, 0.5416], ["Ga", 0.1672, 0.1662, 0.5419], ["Ga", 0.3344, 0.5012, 0.543], ["Ga", 0.5007, 0.8343, 0.5432], ["Ga", 0.5008, 0.3335, 0.5426], ["Ga", 0.6661, 0.6664, 0.5422], ["Ga", 0.8326, 0.9997, 0.5423], ["Ga", 0.6668, 0.1662, 0.5427], ["Ga", 0.8345, 0.5013, 0.5427], ["Ga", 1.0, 0.833, 0.5415], ["Ga", 0.9989, 0.3325, 0.5421], ["N", 0.0, 0.5, 0.5286], ["N", 0.1667, 0.8333, 0.5286], ["N", 0.0, 0.0, 0.5286], ["N", 0.1667, 0.3333, 0.5286], ["N", 0.3333, 0.6667, 0.5286], ["N", 0.3333, 0.1667, 0.5286], ["N", 0.5, 0.5, 0.5286], ["N", 0.6667, 0.8333, 0.5286], ["N", 0.5, 0.0, 0.5286], ["N", 0.6667, 0.3333, 0.5286], ["N", 0.8333, 0.6667, 0.5286], ["N", 0.8333, 0.1667, 0.5286], ["Ga", 0.0, 0.5, 0.4869], ["Ga", 0.1667, 0.8333, 0.4869], ["Ga", 0.0, 0.0, 0.4869], ["Ga", 0.1667, 0.3333, 0.4869], ["Ga", 0.3333, 0.6667, 0.4869], ["Ga", 0.3333, 0.1667, 0.4869], ["Ga", 0.5, 0.5, 0.4869], ["Ga", 0.6667, 0.8333, 0.4869], ["Ga", 0.5, 0.0, 0.4869], ["Ga", 0.6667, 0.3333, 0.4869], ["Ga", 0.8333, 0.6667, 0.4869], ["Ga", 0.8333, 0.1667, 0.4869], ["N", 0.1667, 0.6667, 0.4733], ["N", 0.3333, 1.0, 0.4733], ["N", 0.1667, 0.1667, 0.4733], ["N", 0.3333, 0.5, 0.4733], ["N", 0.5, 0.8333, 0.4733], ["N", 0.5, 0.3333, 0.4733], ["N", 0.6667, 0.6667, 0.4733], ["N", 0.8333, 1.0, 0.4733], ["N", 0.6667, 0.1667, 0.4733], ["N", 0.8333, 0.5, 0.4733], ["N", 0.0, 0.8333, 0.4733], ["N", 1.0, 0.3333, 0.4733], ["Ga", 0.1667, 0.6667, 0.4316], ["Ga", 0.3333, 1.0, 0.4316], ["Ga", 0.1667, 0.1667, 0.4316], ["Ga", 0.3333, 0.5, 0.4316], ["Ga", 0.5, 0.8333, 0.4316], ["Ga", 0.5, 0.3333, 0.4316], ["Ga", 0.6667, 0.6667, 0.4316], ["Ga", 0.8333, 1.0, 0.4316], ["Ga", 0.6667, 0.1667, 0.4316], ["Ga", 0.8333, 0.5, 0.4316], ["Ga", 0.0, 0.8333, 0.4316], ["Ga", 1.0, 0.3333, 0.4316], ["N", 0.0, 0.5, 0.418], ["N", 0.1667, 0.8333, 0.418], ["N", 0.0, 0.0, 0.418], ["N", 0.1667, 0.3333, 0.418], ["N", 0.3333, 0.6667, 0.418], ["N", 0.3333, 0.1667, 0.418], ["N", 0.5, 0.5, 0.418], ["N", 0.6667, 0.8333, 0.418], ["N", 0.5, 0.0, 0.418], ["N", 0.6667, 0.3333, 0.418], ["N", 0.8333, 0.6667, 0.418], ["N", 0.8333, 0.1667, 0.418], ["Ga", 0.0, 0.5, 0.3763], ["Ga", 0.1667, 0.8333, 0.3763], ["Ga", 0.0, 0.0, 0.3763], ["Ga", 0.1667, 0.3333, 0.3763], ["Ga", 0.3333, 0.6667, 0.3763], ["Ga", 0.3333, 0.1667, 0.3763], ["Ga", 0.5, 0.5, 0.3763], ["Ga", 0.6667, 0.8333, 0.3763], ["Ga", 0.5, 0.0, 0.3763], ["Ga", 0.6667, 0.3333, 0.3763], ["Ga", 0.8333, 0.6667, 0.3763], ["Ga", 0.8333, 0.1667, 0.3763], ["N", 0.1667, 0.6667, 0.3627], ["N", 0.3333, 1.0, 0.3627], ["N", 0.1667, 0.1667, 0.3627], ["N", 0.3333, 0.5, 0.3627], ["N", 0.5, 0.8333, 0.3627], ["N", 0.5, 0.3333, 0.3627], ["N", 0.6667, 0.6667, 0.3627], ["N", 0.8333, 1.0, 0.3627], ["N", 0.6667, 0.1667, 0.3627], ["N", 0.8333, 0.5, 0.3627], ["N", 0.0, 0.8333, 0.3627], ["N", 1.0, 0.3333, 0.3627], ["H", 0.3333, 1.0, 0.3409], ["H", 0.1667, 0.1667, 0.3409], ["H", 0.3333, 0.5, 0.3409], ["H", 0.5, 0.8333, 0.3409], ["H", 0.6667, 0.6667, 0.3409], ["H", 0.6667, 0.1667, 0.3409], ["H", 0.8333, 0.5, 0.3409], ["H", 0.0, 0.8333, 0.3409], ["H", 1.0, 0.3333, 0.3409], ["Ga", 0.9939, 0.4962, 0.9999], ["Ga", 0.1626, 0.8316, 0.9981], ["Ga", 0.9935, 0.9976, 0.9993], ["Ga", 0.1713, 0.3345, 0.0], ["Ga", 0.3342, 0.667, 0.0011], ["Ga", 0.3317, 0.1614, 0.0004], ["Ga", 0.4962, 0.496, 0.0016], ["Ga", 0.6666, 0.8392, 0.0008], ["Ga", 0.4981, 0.9995, 0.0017], ["Ga", 0.6594, 0.3372, 0.0002], ["Ga", 0.8436, 0.6628, 0.9982], ["Ga", 0.8341, 0.17, 0.0002], ["N", 0.1634, 0.664, 0.0121], ["N", 0.3309, 0.9957, 0.0153], ["N", 0.1642, 0.1634, 0.0125], ["N", 0.3352, 0.502, 0.0146], ["N", 0.499, 0.8342, 0.015], ["N", 0.4929, 0.3302, 0.015], ["N", 0.6707, 0.6669, 0.0102], ["N", 0.8317, 0.004, 0.0147], ["N", 0.6646, 0.1702, 0.0124], ["N", 0.8296, 0.4942, 0.0148], ["N", 0.9993, 0.8341, 0.0132], ["N", 0.0048, 0.3356, 0.0134], ["Ga", 0.166, 0.6669, 0.0545], ["Ga", 0.3326, 0.9992, 0.0557], ["Ga", 0.1662, 0.1658, 0.0546], ["Ga", 0.3333, 0.5002, 0.0558], ["Ga", 0.4998, 0.8337, 0.0559], ["Ga", 0.4989, 0.3322, 0.0559], ["Ga", 0.6683, 0.667, 0.0543], ["Ga", 0.8337, 0.001, 0.0555], ["Ga", 0.6664, 0.1675, 0.0548], ["Ga", 0.833, 0.4993, 0.0556], ["Ga", 0.0005, 0.8338, 0.0547], ["Ga", 0.0011, 0.334, 0.055], ["N", 0.0, 0.5, 0.0689], ["N", 0.1667, 0.8333, 0.0689], ["N", 0.0, 0.0, 0.0689], ["N", 0.1667, 0.3333, 0.0689], ["N", 0.3333, 0.6667, 0.0689], ["N", 0.3333, 0.1667, 0.0689], ["N", 0.5, 0.5, 0.0689], ["N", 0.6667, 0.8333, 0.0689], ["N", 0.5, 0.0, 0.0689], ["N", 0.6667, 0.3333, 0.0689], ["N", 0.8333, 0.6667, 0.0689], ["N", 0.8333, 0.1667, 0.0689], ["Ga", 0.0, 0.5, 0.1106], ["Ga", 0.1667, 0.8333, 0.1106], ["Ga", 0.0, 0.0, 0.1106], ["Ga", 0.1667, 0.3333, 0.1106], ["Ga", 0.3333, 0.6667, 0.1106], ["Ga", 0.3333, 0.1667, 0.1106], ["Ga", 0.5, 0.5, 0.1106], ["Ga", 0.6667, 0.8333, 0.1106], ["Ga", 0.5, 0.0, 0.1106], ["Ga", 0.6667, 0.3333, 0.1106], ["Ga", 0.8333, 0.6667, 0.1106], ["Ga", 0.8333, 0.1667, 0.1106], ["N", 0.1667, 0.6667, 0.1243], ["N", 0.3333, 1.0, 0.1243], ["N", 0.1667, 0.1667, 0.1243], ["N", 0.3333, 0.5, 0.1243], ["N", 0.5, 0.8333, 0.1243], ["N", 0.5, 0.3333, 0.1243], ["N", 0.6667, 0.6667, 0.1243], ["N", 0.8333, 1.0, 0.1243], ["N", 0.6667, 0.1667, 0.1243], ["N", 0.8333, 0.5, 0.1243], ["N", 0.0, 0.8333, 0.1243], ["N", 1.0, 0.3333, 0.1243], ["Ga", 0.1667, 0.6667, 0.1659], ["Ga", 0.3333, 1.0, 0.1659], ["Ga", 0.1667, 0.1667, 0.1659], ["Ga", 0.3333, 0.5, 0.1659], ["Ga", 0.5, 0.8333, 0.1659], ["Ga", 0.5, 0.3333, 0.1659], ["Ga", 0.6667, 0.6667, 0.1659], ["Ga", 0.8333, 1.0, 0.1659], ["Ga", 0.6667, 0.1667, 0.1659], ["Ga", 0.8333, 0.5, 0.1659], ["Ga", 0.0, 0.8333, 0.1659], ["Ga", 1.0, 0.3333, 0.1659], ["N", 0.0, 0.5, 0.1796], ["N", 0.1667, 0.8333, 0.1796], ["N", 0.0, 0.0, 0.1796], ["N", 0.1667, 0.3333, 0.1796], ["N", 0.3333, 0.6667, 0.1796], ["N", 0.3333, 0.1667, 0.1796], ["N", 0.5, 0.5, 0.1796], ["N", 0.6667, 0.8333, 0.1796], ["N", 0.5, 0.0, 0.1796], ["N", 0.6667, 0.3333, 0.1796], ["N", 0.8333, 0.6667, 0.1796], ["N", 0.8333, 0.1667, 0.1796], ["Ga", 0.0, 0.5, 0.2213], ["Ga", 0.1667, 0.8333, 0.2213], ["Ga", 0.0, 0.0, 0.2213], ["Ga", 0.1667, 0.3333, 0.2213], ["Ga", 0.3333, 0.6667, 0.2213], ["Ga", 0.3333, 0.1667, 0.2213], ["Ga", 0.5, 0.5, 0.2213], ["Ga", 0.6667, 0.8333, 0.2213], ["Ga", 0.5, 0.0, 0.2213], ["Ga", 0.6667, 0.3333, 0.2213], ["Ga", 0.8333, 0.6667, 0.2213], ["Ga", 0.8333, 0.1667, 0.2213], ["N", 0.1667, 0.6667, 0.2349], ["N", 0.3333, 1.0, 0.2349], ["N", 0.1667, 0.1667, 0.2349], ["N", 0.3333, 0.5, 0.2349], ["N", 0.5, 0.8333, 0.2349], ["N", 0.5, 0.3333, 0.2349], ["N", 0.6667, 0.6667, 0.2349], ["N", 0.8333, 1.0, 0.2349], ["N", 0.6667, 0.1667, 0.2349], ["N", 0.8333, 0.5, 0.2349], ["N", 0.0, 0.8333, 0.2349], ["N", 1.0, 0.3333, 0.2349], ["H", 0.3333, 1.0, 0.2566], ["H", 0.1667, 0.1667, 0.2566], ["H", 0.3333, 0.5, 0.2566], ["H", 0.5, 0.8333, 0.2566], ["H", 0.6667, 0.6667, 0.2566], ["H", 0.6667, 0.1667, 0.2566], ["H", 0.8333, 0.5, 0.2566], ["H", 0.0, 0.8333, 0.2566], ["H", 1.0, 0.3333, 0.2566], ["B", 0.2823, 0.6582, 0.8286], ["B", 0.4171, 0.1076, 0.6488], ["O", 0.7972, 0.3741, 0.8036], ["Ti", 0.0167, 0.1332, 0.6558], ["O", 0.2169, 0.1748, 0.7735], ["O", 0.3552, 0.6992, 0.6371], ["B", 0.6046, 0.984, 0.7513], ["B", 0.7339, 0.8063, 0.7013], ["O", 0.13, 0.1711, 0.82], ["O", 0.3234, 0.4179, 0.8681], ["O", 0.9814, 0.2666, 0.8246], ["O", 0.6599, 0.2794, 0.7634], ["O", 0.0719, 0.4214, 0.6815], ["Ti", 0.7397, 0.6634, 0.7555], ["B", 0.2333, 0.1214, 0.879], ["O", 0.135, 0.9828, 0.8815], ["B", 0.1787, 0.1434, 0.7106], ["B", 0.1275, 0.8686, 0.8685], ["O", 0.3655, 0.1362, 0.9628], ["O", 0.6817, 0.0474, 0.8245], ["O", 0.0426, 0.5601, 0.7373], ["B", 0.329, 0.4099, 0.9468], ["B", 0.1779, 0.5917, 0.7388], ["O", 0.4322, 0.8187, 0.6808], ["O", 0.463, 0.9852, 0.9606], ["O", 0.7766, 0.7889, 0.7279], ["O", 0.9315, 0.0925, 0.7898], ["O", 0.9609, 0.4503, 0.958], ["O", 0.9381, 0.9751, 0.9622], ["O", 0.8585, 0.0588, 0.9124], ["O", 0.7867, 0.7746, 0.6782], ["O", 0.849, 0.201, 0.962], ["O", 0.4594, 0.0329, 0.6341], ["O", 0.173, 0.1725, 0.6815], ["B", 0.7323, 0.6306, 0.9176], ["O", 0.7618, 0.7293, 0.9375], ["B", 0.5727, 0.8901, 0.6818], ["O", 0.8948, 0.4685, 0.6706], ["O", 0.3497, 0.1668, 0.8628], ["O", 0.9509, 0.6527, 0.9676], ["B", 0.7844, 0.0802, 0.6629], ["O", 0.5614, 0.5186, 0.7512], ["B", 0.5826, 0.4454, 0.9482], ["O", 0.6128, 0.0865, 0.7331], ["B", 0.0978, 0.885, 0.7092], ["O", 0.3396, 0.4362, 0.9184], ["O", 0.133, 0.0146, 0.7208], ["Ti", 0.798, 0.9148, 0.9378], ["B", 0.6523, 0.4822, 0.8371], ["O", 0.2027, 0.8836, 0.8438], ["O", 0.7518, 0.7226, 0.7926], ["O", 0.5544, 0.2597, 0.7197], ["O", 0.0502, 0.4818, 0.6338], ["O", 0.3701, 0.6794, 0.9627], ["B", 0.9074, 0.1878, 0.901], ["O", 0.7883, 0.5154, 0.8387], ["O", 0.3268, 0.5664, 0.8325], ["B", 0.3309, 0.7522, 0.6607], ["B", 0.4052, 0.7356, 0.7602], ["B", 0.5651, 0.4414, 0.6637], ["O", 0.4778, 0.6669, 0.7642], ["O", 0.4981, 0.4669, 0.6415], ["B", 0.4903, 0.2336, 0.6946], ["O", 0.4683, 0.3429, 0.6832], ["O", 0.3599, 0.2108, 0.8129], ["B", 0.9156, 0.3127, 0.9453], ["B", 0.7676, 0.7641, 0.6489], ["O", 0.065, 0.7809, 0.728], ["B", 0.4503, 0.532, 0.7596], ["B", 0.0132, 0.1766, 0.8115], ["B", 0.2293, 0.7859, 0.8336], ["O", 0.4567, 0.6669, 0.8745], ["O", 0.2117, 0.3572, 0.9618], ["O", 0.3237, 0.4182, 0.7651], ["B", 0.0075, 0.461, 0.6609], ["O", 0.1018, 0.8746, 0.6806], ["B", 0.2344, 0.1835, 0.8027], ["O", 0.939, 0.3065, 0.9172], ["B", 0.7693, 0.2954, 0.7801], ["B", 0.662, 0.928, 0.8243], ["B", 0.1999, 0.4784, 0.6937], ["B", 0.9263, 0.2772, 0.8497], ["B", 0.9431, 0.6658, 0.8978], ["O", 0.6162, 0.583, 0.8322], ["O", 0.2016, 0.7327, 0.6692], ["O", 0.1663, 0.2939, 0.6351], ["O", 0.5967, 0.8136, 0.9132], ["B", 0.6755, 0.7025, 0.8163], ["O", 0.3577, 0.803, 0.8236], ["O", 0.6893, 0.8156, 0.6368], ["O", 0.6592, 0.4092, 0.9642], ["O", 0.717, 0.9918, 0.7651], ["O", 0.6225, 0.4963, 0.9213], ["B", 0.148, 0.8156, 0.6607], ["O", 0.4417, 0.1186, 0.6784], ["O", 0.6547, 0.8918, 0.9636], ["B", 0.7739, 0.4358, 0.6572], ["O", 0.8194, 0.6628, 0.8944], ["O", 0.9573, 0.5857, 0.9187], ["B", 0.6104, 0.2055, 0.7388], ["O", 0.3526, 0.178, 0.637], ["O", 0.2402, 0.2613, 0.7267], ["O", 0.6348, 0.845, 0.7009], ["O", 0.8585, 0.599, 0.7488], ["O", 0.6461, 0.8041, 0.8261], ["O", 0.8704, 0.363, 0.8518], ["O", 0.2613, 0.6696, 0.7607], ["O", 0.4731, 0.8749, 0.7552], ["B", 0.9883, 0.6471, 0.7376], ["O", 0.1494, 0.6394, 0.8341], ["Ti", 0.4739, 0.8302, 0.9424], ["B", 0.2631, 0.283, 0.7555], ["O", 0.3806, 0.7836, 0.9076], ["O", 0.6977, 0.4882, 0.6701], ["B", 0.4786, 0.7537, 0.8966], ["O", 0.9303, 0.2029, 0.8724], ["O", 0.8775, 0.0812, 0.6824], ["O", 0.9939, 0.9991, 0.6344], ["O", 0.2372, 0.5454, 0.719], ["O", 0.1488, 0.8526, 0.6336], ["O", 0.3034, 0.4641, 0.6802], ["B", 0.2955, 0.3565, 0.8944], ["B", 0.9528, 0.5688, 0.9469], ["B", 0.3716, 0.5518, 0.859], ["O", 0.8558, 0.1542, 0.6381], ["O", 0.5518, 0.3482, 0.8425], ["Ti", 0.3116, 0.3354, 0.6596], ["O", 0.8241, 0.6963, 0.6348], ["O", 0.6457, 0.0118, 0.6663], ["O", 0.7164, 0.344, 0.6354], ["B", 0.8311, 0.1093, 0.7759], ["O", 0.4618, 0.4452, 0.9607], ["O", 0.0527, 0.7403, 0.8802], ["B", 0.8227, 0.4151, 0.8312], ["B", 0.3409, 0.0037, 0.9596], ["B", 0.4176, 0.244, 0.8396], ["O", 0.2204, 0.214, 0.8964], ["O", 0.2158, 0.885, 0.9609], ["O", 0.8503, 0.2396, 0.772]]}, "definitions": "The barrier for holes is the channel's valence edge less the insulator's, and that for electrons is the insulator's conduction edge less the channel's. By our own rule, the glass's valence edge passes over one filled level for every 20 anions, which in oxides usually puts it 0.2 to 0.7 eV under the highest, and with nitrogen can put it further. Its conduction edge passes over up to as many empty levels that are spread over fewer than ten atoms.", "notes_on_the_results": {"known_limit": "Against 12 measured cases on GaN and SiC, ten of this method's conduction edges were within about 0.8 eV, as often high as low. MgO's was about 3 eV too low, and that of an oxide of Al and Ti 1.5 eV too high. So a change in the barrier for electrons between insulators was no better than predicting none. "}, "run_times": ["r²SCAN and HSE06 on the channel's crystal (4 atoms): 11 s on 16 vCPUs (Intel Xeon).", "melt, quench and vibrations of the glass with PET-MAD, 6 runs (130 atoms): 2,050 to 2,421 s each on 4 vCPUs (Intel Xeon).", "r²SCAN relaxation of the glass in the DFT code, 6 runs (130 atoms): 234 to 874 s each on 16 vCPUs (AMD EPYC).", "levels of the glass in the DFT code, once with HSE06 and twice with dielectric-dependent PBE0, 6 runs (130 atoms): 256 to 439 s each on 16 vCPUs (AMD EPYC).", "melt and quench of the insulator on the channel with PET-MAD, 10 runs (307 atoms): 1,335 to 2,073 s each on 16 vCPUs (AMD EPYC, Intel Xeon).", "r²SCAN relaxation of the stack in the DFT code, 10 runs (397 atoms): 421 to 1,012 s each on 16 vCPUs (AMD EPYC, Intel Xeon)."]}